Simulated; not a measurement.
{"formula": "K2AgIrCl6", "space_group": "R-3", "property": "refractive index and optical absorption", "method": {"name": "r²SCAN+rVV10 by independent particles, moved to HSE06's gap, without excitons, local fields, phonons or spin–orbit coupling", "program": "dft", "known_error": "In our tests on 54 crystals with direct gaps over 1.2 eV, it missed the refractive index measured below the gap by 3% on average, while Abbe numbers were about a quarter too high, and absorption near the edge was often only half the measured."}, "notes": ["If p, d or f levels of Ir form a band edge, spin–orbit coupling mixes them, which can brighten a weak or forbidden transition, though not one that parity forbids.", "If this gap lies between the filled and the empty d levels of Ir, excitations within that shell can absorb light far below it.", "The onsets share the error of HSE06's gap. We have no test on such crystals, and in our tests on nine compounds of Pd, Pt or Ir without moments, none an oxide, fluoride or chloride, HSE06 missed the measured gap by 0.3 eV on average, either way.", "Coordinates of k are in the reciprocal axes of the conventional cell.", "The remaining notes are on the crystal's structure and ground state.", "r²SCAN+rVV10 puts Cu's and Ag's filled d levels too high, so such a compound's gap is typically 1 to 2 eV too narrow, and can close.", "With spin–orbit coupling a gap in r²SCAN+rVV10 is usually too narrow, so it needn't be nearer the real one than the gap without."], "caution": "Some of these results are doubtful; see the notes after them.", "structure": {"cell": {"a": 7.136, "c": 16.347}, "sites": [["K", "6c", 0, 0, 0.2496], ["Ag", "3a", 0, 0, 0], ["Ir", "3b", 0, 0, 0.5], ["Cl", "18f", 0.0279, 0.4472, 0.2485]], "relaxed_in": "r²SCAN+rVV10", "starting_structure": "a calculated one from the Alexandria database"}, "values": {"refractive_index_at_long_wavelengths": 2.01, "electronic_permittivity": 4.03, "refractive_index_at_589_nm": 2.1, "refractive_index_at_589_nm_by_polarisation": {"across c": 2.11, "along c": 2.09}, "birefringence_at_long_wavelengths": 0.022, "birefringence_at_589_nm": 0.024, "abbe_number": null, "onset_of_direct_absorption_at_1_per_μm_eV": 2.87, "onset_above_band_gap_eV": 0.29, "onset_of_direct_absorption_at_10_per_μm_eV": 3.97, "direct_absorption_at_589_nm_per_μm": 0, "efficiency_of_an_ideal_solar_cell_0.5_μm_thick_by_direct_absorption_percent": 5.6}, "ground_state": {"method": "r²SCAN+rVV10", "program": "dft", "energy_above_hull_meV_per_atom": 13, "magnetic_order": "none"}, "notes_on_the_results": {"notes": ["Every transition is moved up by 1.10 eV, which makes the least direct gap 2.58 eV, as in HSE06. That is also its band gap.", "The transition across r²SCAN+rVV10's least direct gap, at the zone-boundary point k = (0, 0.5, 1), is forbidden or nearly so: its Kane energy 2|p|²/m is under 0.01 eV. No transition at that point up to 3.0 eV higher has a mean Kane energy of 1 eV.", "Up to 10 eV, the mean ε₂, smoothed by 0.1 eV, has peaks of 5.5 at 4.4 eV, 2.2 at 7.0 eV and 3.1 at 8.3 eV.", "The mean index rises by 0.0925 from 656 to 486 nm, for an Abbe number of 11.9, which doesn't count, since the crystal absorbs at or near those wavelengths.", "Sunlight (AM1.5G) offers 5.2 mA/cm² above the band gap of 2.58 eV, of which a film 500 nm thick on a mirror, with no reflection at its front, absorbs 2.7. With only the radiative loss of a perfect absorber with that gap, a film's efficiency would be 5.6%.", "Spin–orbit coupling, which is left out, narrows the least direct gap by 0.10 eV, and may move the onsets by as much."]}, "run_times": {"this_property": ["HSE06 single point (10 atoms, 4×4×4 k-mesh): 7 s on 16 vCPUs (AMD EPYC).", "r²SCAN+rVV10 single point with independent-particle optics (10 atoms, 4×4×4 k-mesh, 98 bands, k·p interpolation between the k-points): 16 s on 4 vCPUs (AMD EPYC).", "r²SCAN+rVV10 single point with independent-particle optics (10 atoms, 4×4×4 k-mesh, 1 k-point for the optics, 21 empty bands): 12 s on 4 vCPUs (AMD EPYC).", "Together these used 3.7 vCPU-minutes."]}}